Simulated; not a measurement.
{"property": "migration barrier, by several methods", "host": "BAs", "host_structure": "zinc-blende", "defect": "interstitial Pd", "charge": 0, "unpaired_electrons": 0, "definition": "The highest point of the lowest path that was found on which the guest can travel without end in at least one direction, counted from the defect's lowest form (a form is a relaxed local minimum), at a fixed charge and spin. As for diffusion in equilibrium, the path needn't pass through that form, though a guest that starts there has to get out of it first. The guest may take a host atom's site while that atom stays beside it (within 3.3 Å for the lowest form, unless the path has a lower one, and about 4.7 Å on the way, or 0.3 Å more in the larger cell). It leaves out the energy to form the defect, and any trapping at others. That path is r²SCAN's, for travel in all three dimensions. A rough first look in r²SCAN tried the charges +2, +1 and 0, and set aside +2 and +1, for which it had no lowest form that held its carriers. This one was taken as the only one left. It needn't be the stable one at a given Fermi level.", "in_every_method": "The structures are r²SCAN's, in fixed supercells on the host's r²SCAN lattice, and the other methods' values are at those. A method shares the doubts of those that it builds on. There is no zero-point, thermal or spin–orbit term, and the two functionals have no added dispersion term. The values are for supercells with no spin polarisation, and a state with opposite moments on two parts of the defect can be lower.", "check_against_measurements": "Only the two functionals were set against measurements of anything like this defect. The search can miss a lower form or path, which no later method would mend, and a measured barrier can include trapping or be along a harder direction.", "methods": [{"method": "r²SCAN", "program": "dft", "how": "Plane-wave PAW DFT, on the host's r²SCAN lattice, with the supercell fixed and all atoms free. Forms were relaxed from many starts and joined by climbing-image elastic bands, in r²SCAN at 420 eV, in 64 sites with 2×2×2 k-points. The search then went on from its low forms and hops in 216 sites with one mean-value k-point. In all it took 38 relaxations and 22 bands in r²SCAN. r²SCAN's barrier is from single points on the deciding structures, at 520 eV with 2×2×2 k-points. Those runs were made earlier, and aren't among the times below.", "known_error": "It missed 10 loosely measured barriers of interstitials, most in nitrides, by 0.43 eV on average (at worst 1.15 too low).", "barrier_eV": 1.06}, {"method": "HSE06", "program": "dft", "how": "r²SCAN's value, plus the change from r²SCAN to HSE06 in self-consistent single points, in 64 sites at 520 eV with 2×2×2 k-points.", "known_error": "With its own structures it did about as well as r²SCAN on those.", "barrier_eV": 1.09}, {"method": "RPA+ on r²SCAN's orbitals", "program": "dft", "how": "r²SCAN's value, plus the change from r²SCAN to exact exchange with random-phase correlation and a local short-range correction, evaluated once on r²SCAN's orbitals. That is for the whole cell of 64 sites at 500 eV, without the cores' correlation, at the one k-point (½, ½, 0).", "known_error": "It wasn't checked on this sort of defect, and was no nearer than r²SCAN to other guests' measured barriers. Another k-point moved its change by up to 0.24 eV in a test with a small gap, and by 0.03 or less in four others.", "barrier_eV": 1.04, "each_run_with_its_scf": ["15.2 minutes on 32 vCPUs, with 18 GiB", "13.6 minutes on 32 vCPUs, with 18 GiB"]}, {"method": "RPA+ on HSE06's orbitals", "program": "dft", "how": "HSE06's value, plus the change from HSE06 to exact exchange with random-phase correlation and a local short-range correction, evaluated once on HSE06's orbitals. That is for the whole cell of 64 sites at 500 eV, without the cores' correlation, at the one k-point (½, ½, 0).", "known_error": "It wasn't checked on this sort of defect, and was no nearer than r²SCAN to other guests' measured barriers. Other k-points moved its change by up to 0.05 eV in five hops in Si and Ge.", "barrier_eV": 1.04, "each_run_with_its_scf": ["15.3 minutes on 32 vCPUs, with 22 GiB", "18.1 minutes on 32 vCPUs, with 22 GiB"]}, {"method": "CCSD(T) embedded in RPA+", "program": "dft", "how": "The value in RPA+ on HSE06's orbitals, plus the change when coupled cluster with singles, doubles and perturbative triples replaces it for 90 electrons on and around 1 Pd, 6 B and 4 As, in the same cell and at the same k-point. It keeps about 8 to 11 virtual natural orbitals for each occupied one, with an MP2 correction for more. The rest of the crystal stays in RPA+.", "known_error": "It wasn't checked on this sort of defect, and was no nearer than r²SCAN to other guests' measured barriers. A larger region or more virtual orbitals moved it by up to 0.03 eV in five simple closed-shell hops.", "doubts": ["Some of these results are doubtful; see the notes after them."], "barrier_eV": 0.94, "each_run_with_its_scf_and_rpa": ["53.2 minutes on 60 vCPUs, with 58 GiB", "54.5 minutes on 60 vCPUs, with 58 GiB"], "notes_on_the_results": {"doubts": ["The region's orbitals weren't clearly set apart from the rest in both structures, so the two regions may not be alike."]}}], "warnings_in_those_runs": {"correlation_precision": "With these settings, the correlated method runs partly below double precision."}, "structures": {"about": "r²SCAN's places in the smaller cell, in Å, of the atoms near the change, at the minimum and then at the saddle, where like atoms are paired by nearness. The saddle needn't lie beside the minimum, so the arrows needn't show a single hop, and an atom's periodic image may be nearer to the guest than the place that is shown. A star marks CCSD(T)'s region.", "unit_cell_ang": [[4.784, 0.0, 0.0], [0.0, 4.784, 0.0], [0.0, 0.0, 4.784]], "supercell_ang": [[0.0, 0.0, 9.568], [9.568, 0.0, 0.0], [0.0, 9.568, 0.0]], "atoms": ["Pd* 0.00 0.00 0.00 → 1.00 -1.00 0.88", "B* 1.05 -1.06 -1.52 → 1.00 -1.00 -1.44", "B* 1.05 1.52 1.06 → 1.01 1.44 1.00", "B* -1.52 -1.06 1.06 → -1.45 -1.02 1.00", "As* 2.36 0.22 -0.22 → 2.36 0.36 -0.32", "As* -0.22 -2.37 -0.22 → -0.37 -2.36 -0.32", "As* 2.18 -2.18 2.18 → 2.29 -2.30 2.33", "As* -0.22 0.22 2.37 → -0.30 0.29 2.33", "B* -1.41 1.40 -1.40 → -1.39 1.39 -1.38", "B* 3.42 -1.01 1.01 → 3.44 -0.98 1.00", "B* 1.00 -3.43 1.01 → 0.98 -3.45 1.00", "B 1.00 -1.01 3.43 → 1.00 -1.00 3.46", "As -0.19 0.19 -2.68 → -0.20 0.19 -2.58", "As -0.19 2.68 -0.19 → -0.20 2.59 -0.19", "As -2.69 0.19 -0.19 → -2.59 0.19 -0.19"]}, "run_times": ["r²SCAN single point, in the DFT code, 2 runs (65 atoms): 15 s each on 16 vCPUs (AMD EPYC).", "HSE06 single point, in the DFT code, 2 runs (65 atoms): 84 to 258 s each on 16 vCPUs (AMD EPYC, Intel Xeon).", "RPA+ single point on r²SCAN's orbitals, in the DFT code, 2 runs (65 atoms): 816 to 917 s each on 32 vCPUs (AMD EPYC).", "RPA+ single point on HSE06's orbitals, in the DFT code, 2 runs (65 atoms): 922 to 1,091 s each on 32 vCPUs (AMD EPYC).", "CCSD(T) within RPA+ single point on HSE06's orbitals, in the DFT code, 2 runs (65 atoms): 3,194 to 3,270 s each on 60 vCPUs (AMD EPYC)."]}